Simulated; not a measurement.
{"formula": "Er3Ni6Al2", "space_group": "Im-3m", "property": "phonon-limited electrical resistivity", "method": {"name": "Harmonic phonons and their coupling to the electrons by linear response in r²SCAN, without spin–orbit coupling, and then the Boltzmann equation, whose result our own script scales to the converged plasma energy", "program": "our DFT code", "known_error": "In our tests it gave 0.35 to 1.6 times the measured resistivities of 37 compounds, and typically 0.85 times, but no crystal in those tests has 4f moments."}, "notes": ["The mesh of phonons stands for a supercell 15 Å wide. The electrons' smearing of 0.4 eV, with which the phonons were calculated, can hide a weak charge-density wave. For the sums over the Fermi surface, the phonons and their coupling were interpolated onto a much denser mesh.", "The wire is a square one along an edge of the cubic cell, whose walls scatter every electron diffusely. Wires in other directions may differ: in our two tests on cubic metals, they gave up to 7% more in NiAl, and about twice as much in ReO₃.", "The 4f moments of Er, which would scatter the carriers too, are left out.", "In our tests on 20 superconductors, λ in r²SCAN was typically 1.5 times the value inferred from experiment.", "The remaining notes are on the crystal's structure and ground state.", "Er is calculated as trivalent, with its 4f electrons held in the core, so their moment and levels are left out. Its PAW file is pslibrary's, regenerated with an added f projector that was set by agreement with VASP."], "values": {"resistivity_300K_microohm_cm": 56, "resistivity_rise_300K_percent_per_K": 0.37, "resistivity_77K_microohm_cm": 8.1, "resistivity_of_8nm_wire_along_best_of_three_axes_300K_microohm_cm": 94, "current_weighted_mean_free_path_300K_nm": 6.1, "drude_lifetime_300K_fs": 16, "electronic_thermal_conductivity_by_wiedemann_franz_300K_W_per_m_K": 13, "plasma_energy_eV": 2.3, "root_mean_square_fermi_speed_1e6_m_per_s": 0.25, "states_of_both_spins_at_fermi_level_per_eV_per_atom": 0.52, "electron_phonon_coupling_lambda": 0.32, "transport_electron_phonon_coupling": 0.29, "phonon_energy_below_which_half_of_the_transport_coupling_lies_meV": 18, "phonon_energy_below_which_half_of_the_resistivity_at_77K_lies_meV": 13}, "structure": {"cell": {"a": 8.799}, "sites": [["Er", "12e", 0.2942, 0, 0], ["Ni", "24h", 0, 0.3344, 0.3344], ["Al", "8c", 0.25, 0.25, 0.25]], "relaxed_in": "r²SCAN", "starting_structure": "a calculated one from the Materials Project"}, "ground_state": {"method": "r²SCAN", "program": "our DFT code", "energy_above_hull_meV_per_atom": 0, "magnetic_order_without_4f_moments": "none"}, "notes_on_the_results": {"notes": ["In μΩ cm, the resistivity is 1207 times the transport coupling, λ_tr, over the square of the plasma energy in eV, times 0.95 for how fully 300 K excites the phonons, and times 0.89 for the rest: the current favours the states that scatter least, and the bands change within kT of the Fermi level. The rise with temperature and the value at 77 K are by Ziman's formula, which at 77 K lay 10 to 80% above the full Boltzmann equation in our tests.", "The mean free path isn't scaled to the converged plasma energy, and its convergence with the mesh for the Fermi surface wasn't checked. With an eighth of the points on the mesh for the Fermi surface, the resistivity comes out 2% lower, and the wire's differs by 1%. The density of states on the mesh for the Fermi surface is 5% above the converged one, so λ is probably about as much too high. The figure that is given for the states at the Fermi level is the converged one, and not the mesh's. The phonons' own mesh wasn't refined."]}, "run_times": {"this_property": ["Our DFT code, r²SCAN single point, 2 runs (22 atoms): 12 s (3×3×3 k-mesh) and 24 s (7×7×7 k-mesh) on 4 vCPUs (AMD EPYC).", "Our DFT code, r²SCAN relaxation (22 atoms, 5×5×5 k-mesh, 2 steps): 7 s on 16 vCPUs (AMD EPYC).", "Our DFT code, r²SCAN DFPT electron–phonon coupling with its ground state, Boltzmann resistivity and Eliashberg equations (22 atoms, 4×4×4 k-mesh, 2×2×2 q-mesh, 12×12×12 fine k- and q-mesh): 25 min on 60 vCPUs (Intel Xeon).", "Together these used 26 vCPU-hours."]}}